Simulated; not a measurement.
{"formula": "ErPtF7", "space_group": "P2_1/c", "property": "band gap", "method": {"name": "HSE06, without phonons or spin–orbit coupling, but for the values that name the coupling", "program": "our DFT code", "known_error": "We have no test on such crystals, and in our tests on nine compounds of Pd, Pt or Ir without moments, none an oxide, fluoride or chloride, HSE06 missed the measured gap by 0.3 eV on average, either way."}, "notes": ["If this gap lies between the filled and the empty d levels of Pt, excitations within that shell can absorb light far below it.", "Real 4f levels can lie within the gap, and absorb light below it.", "Coordinates of k are in the reciprocal axes of the conventional cell.", "The remaining notes are on the crystal's structure and ground state.", "Er is calculated as trivalent, with its 4f electrons held in the core, so their moment and levels are left out. Its PAW file is pslibrary's, regenerated with an added f projector that was set by agreement with VASP.", "The ground state's values with spin–orbit coupling are our DFT code's without it, plus the changes that VASP finds in r²SCAN, since our DFT code can't add it with our PAW files that hold 4f electrons in the core."], "caution": "The crystal's structure or ground state is in some doubt; see the notes after the results.", "values": {"band_gap_eV": 4.6, "gap_type": "direct", "valence_top_at": "Γ", "conduction_bottom_at": "Γ", "least_direct_gap_eV": 4.6, "band_gap_with_spin_orbit_eV": 4.41, "least_direct_gap_with_spin_orbit_eV": 4.41}, "structure": {"cell": {"a": 8.696, "b": 5.405, "c": 11.763, "beta": 117.58}, "sites": [["Er", "4e", 0.186, 0.2389, 0.2641], ["Pt", "4e", 0.2714, 0.7417, 0.0424], ["F", "4e", 0.0208, 0.7464, 0.9488], ["F", "4e", 0.0333, 0.5923, 0.7318], ["F", "4e", 0.2547, 0.5528, 0.1764], ["F", "4e", 0.2742, 0.0642, 0.4567], ["F", "4e", 0.2765, 0.0387, 0.1361], ["F", "4e", 0.2944, 0.563, 0.4131], ["F", "4e", 0.4779, 0.2246, 0.3598]], "relaxed_in": "r²SCAN", "starting_structure": "a calculated one from the Materials Project"}, "ground_state": {"method": "r²SCAN", "program": "our DFT code", "energy_above_hull_meV_per_atom": 0, "band_gap_eV": 2.92, "band_gap_with_spin_orbit_eV": 2.73, "magnetic_order_without_4f_moments": "none"}, "notes_on_the_results": {"notes": ["The valence bands are as high at a point near k = (0.49, 0.38, 0.02), to within 0.01 eV.", "The gap with spin–orbit coupling is HSE06's, less the 0.19 eV that the coupling takes from the gap in VASP's r²SCAN on this structure. That is only an estimate, and may be too wide, since VASP's band edges weren't searched for. The least direct gap with it is estimated in the same way. The coupling can't be added in our DFT code, since our PAW files with 4f electrons in the core are only scalar-relativistic.", "The remaining notes are on the crystal's structure and ground state.", "The ground state's band edges weren't searched for again with spin–orbit coupling, so its gap with that may be too wide."]}, "run_times": {"this_property": ["Our DFT code, HSE06 single point with band energies (36 atoms, 30 k-points, bands at 9 k-points): 7.1 min on 32 vCPUs (AMD EPYC)."]}}